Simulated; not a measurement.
{"formula": "Zn2Sn2SbAs3", "space_group": "C2", "property": "electronic permittivity and Born charges", "method": {"name": "HSE06 perturbation theory, with the ions held, on the structure from r²SCAN+rVV10", "program": "dft", "known_error": "In our tests of HSE06 on 19 crystals without moments, the electronic permittivity was typically 2% from the measured one, and at worst 35% too low."}, "notes": ["The structure's stability wasn't tested in HSE06.", "The remaining notes are on the crystal's structure and ground state.", "The ground state's two gaps alone don't show whether spin–orbit coupling has inverted the bands.", "With spin–orbit coupling a gap in r²SCAN+rVV10 is usually too narrow, unless the bands are inverted, so it needn't be nearer the real one than the gap without."], "caution": "Some of these results are doubtful; see the notes after them.", "values": {"electronic_permittivity": null, "refractive_index": null, "principal_refractive_indices": null, "birefringence": null, "reflectance_below_the_gap": null, "electronic_polarisability_Å3_per_formula_unit": null, "electronic_permittivity_tensor": null, "born_charges_e": null}, "structure": {"cell": {"a": 13.328, "b": 5.943, "c": 5.956, "beta": 116.46}, "sites": [["Zn", "4c", 0.1314, 0, 0.8672], ["Sn", "4c", 0.1276, 0.4761, 0.3874], ["Sb", "2a", 0, 0.7682, 0], ["As", "2b", 0, 0.2106, 0.5], ["As", "4c", 0.2498, 0.7372, 0.7707]], "relaxed_in": "r²SCAN+rVV10", "starting_structure": "a calculated one from the Open Quantum Materials Database"}, "ground_state": {"method": "r²SCAN+rVV10", "program": "dft", "energy_above_hull_meV_per_atom": 14, "magnetic_order": "none"}, "notes_on_the_results": {"notes": ["The numbers that follow are only as calculated, and are too unsure to count as results. The response to a field didn't converge with the k-points of our usual mesh, and no finer one was run.", "Electronic permittivity ε∞, with the ions held: 11.68 along b, and from 11.37 to 12.34 in the plane of a and c, with a mean of 11.80. Well below the gap and above the vibrations, the mean gives a refractive index of 3.435, and the birefringence is 0.140.", "Born charges in e, as means over directions: Zn +1.89, Sn +2.15, Sb −1.59 (principal values −2.23, −1.36 and −1.20), As1 −2.21 (principal values −2.71, −2.02 and −1.89), As2 −2.14 (principal values −2.56, −2.13 and −1.72).", "Where the gap without exact exchange is narrow or closed, as it is here, HSE06's electronic permittivity can be far off.", "Spin–orbit coupling more than halves the gap in r²SCAN+rVV10, so these values, which leave it out, may be far off.", "The remaining notes are on the crystal's structure and ground state.", "In r²SCAN+rVV10, a gap as narrow as this crystal's is often half the real one, or less."]}, "run_times": {"this_property": ["HSE06 single point (8 atoms, 36 k-points): 21 s on 16 vCPUs (AMD EPYC).", "HSE06 DFPT permittivity and Born charges with their ground state (8 atoms, 36 k-points): 16 min on 16 vCPUs (AMD EPYC).", "Together these used 4.3 vCPU-hours."]}}